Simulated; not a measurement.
{"formula": "Sn2Nb2O7", "space_group": "C2/m", "property": "surface energy and band edges", "of": {"face": "(0 0 1)", "termination": "half a plane of Sn, with O at 1.10 Å beneath it as cut"}, "method": {"name": "r²SCAN on a slab, with HSE06 for the band edges that are marked so", "program": "dft", "known_error": "In our tests on ten faces, ionisation energies were on average 0.4 eV off in HSE06 and 0.8 in r²SCAN, and up to 1.1 and 1.7 too low (MgO), and seven faces' affinities 0.3 and 0.4 eV off on average, and up to 0.9 and 1.2; the surface energy is untested."}, "notes": ["The cut leaves half of one plane on each side, and a face that ends in a whole plane can have very different values.", "The slab is bare and stoichiometric. A learned potential (PET-OMat) chose its cut and starting positions, from which r²SCAN relaxed it, with its middle held. A reconstruction may have been missed.", "The values leave out spin–orbit coupling.", "The remaining notes are on the crystal's structure and ground state.", "The gap in r²SCAN is typically 20 to 30% too narrow, by our tests."], "caution": "Some of these results are doubtful; see the notes after them.", "structure": {"cell": {"a": 8.043, "b": 7.209, "c": 5.433, "beta": 93.94}, "sites": [["Sn", "4g", 0, 0.2641, 0], ["Nb", "4i", 0.2417, 0, 0.5007], ["O", "2c", 0, 0, 0.5], ["O", "4i", 0.3871, 0, 0.7972], ["O", "8j", 0.1977, 0.3111, 0.7021]], "relaxed_in": "r²SCAN", "starting_structure": "a calculated one from the Alexandria database", "slab": {"atoms": 33, "thickness_A": 16.3, "surface_cell": {"a": 5.4, "b": 5.4, "gamma": 96.3}}}, "values": {"surface_energy_J_per_m2": 0.22, "ionisation_energy_eV": 4.84, "electron_affinity_eV": 2.91, "ionisation_energy_hse06_eV": 5.1, "electron_affinity_hse06_eV": 2.57, "gap_at_face_eV": 1.92, "tensile_surface_stress_averaged_over_directions_N_per_m": -0.3, "outer_atoms_move_out_from_slab_middle_A": {"Sn": -0.3}}, "ground_state": {"method": "r²SCAN", "program": "dft", "energy_above_hull_meV_per_atom": 100, "magnetic_order": "none"}, "notes_on_the_results": {"notes": ["The surface stress isn't converged with thickness: a thinner slab gives -1.5 N/m.", "The cut breaks 13.8 Sn–O (2.19 to 2.37 Å) bonds per nm², besides 6.9 Sn–O (2.88 Å) contacts, for the two new faces together."]}, "run_times": {"this_property": ["The learned potential PET-OMat, first guess at the structure, which DFT may not use (11 atoms): 11 s on 4 vCPUs (AMD EPYC).", "The learned potential PET-OMat, screening and relaxations of candidate slabs, 3 runs (at most 128 atoms): from 87 s (1 face) to 6.3 min (12 faces) on 16 vCPUs, summing to 10 min.", "r²SCAN relaxation in a fixed cell, 6 runs (cell with vacuum): from 14 s (33 atoms, 6 k-points, 7 steps) to 32 s (55 atoms, 9 k-points, 8 steps) on 16 vCPUs (AMD EPYC), summing to 2.1 min.", "r²SCAN single point, 8 runs: from 6 s (11 atoms, 84 k-points) to 28 s (33 atoms, 12 k-points, cell with vacuum) on 4 vCPUs (AMD EPYC), summing to 2.0 min.", "r²SCAN single point, 4 runs (cell with vacuum): from 12 s (33 atoms, 12 k-points) to 24 s (55 atoms, 12 k-points) on 16 vCPUs (AMD EPYC), summing to 68 s.", "r²SCAN single point with band energies, 3 runs (cell with vacuum): from 30 s (33 atoms, 16 k-points, bands at 38 k-points) to 50 s (55 atoms, 12 k-points, bands at 29 k-points) on 16 vCPUs (AMD EPYC), summing to 2.0 min.", "r²SCAN single point with band energies, 2 runs (11 atoms, bands at 1 k-point): 5 s (45 k-points) and 7 s (75 k-points) on 4 vCPUs (AMD EPYC).", "HSE06 single point with band energies (11 atoms, 75 k-points, bands at 6 k-points): 18 s on 16 vCPUs (AMD EPYC).", "HSE06 single point, 3 runs (cell with vacuum): from 27 s to 43 s (both of those: 33 atoms, 6 k-points) on 16 vCPUs (AMD EPYC), summing to 97 s.", "Together these used 4.8 vCPU-hours.", "These runs were for 3 cuts of its faces together."]}}